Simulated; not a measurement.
{"material": "amorphous B₇₁Si₁₂H₉C₈ at 2.463 g/cm³", "family": "covalent amorphous films", "design": {"base": "B", "second": "H", "second_percent": 9, "third": "Si", "third_percent": 12, "fourth": "C", "fourth_percent": 8, "packing": 103}, "nominal_atomic_percent": {"B": 71.0, "C": 8.0, "H": 9.0, "Si": 12.0}, "method": "Learned potentials (NEPs) cooled 6 melts of about 108 atoms (starting temperature 2200 to 3200 K) at 5.8 to 27 K/ps, at the design's density. Of several coolings of each, the amorphous one of lowest energy was annealed by the learned potential PET-MAD. The amorphous ones were 6 from NEP89. r²SCAN+rVV10 then relaxed each glass's atoms at 0 K. Springs hindered gas molecules from forming while it was hot, and where there is Si they also hinder any O from bonding to C or H. The density is an input. So fast a quench leaves far more dangling bonds than a real film has, and the composition may really crystallise or unmix. VASP then calculated the cells in r²SCAN+rVV10 at one k-point, without spin. A cell counts as relaxed if no force is over 0.15 eV/Å. A learned potential proposes how the ions follow a strain or a field, and directions in which it slides are pinned. That can leave one cell's modulus a fifth too high. The moduli are Voigt's averages, an upper bound. Neighbours are counted within 0.4 Å of the sum of their covalent radii but not across four-membered rings, and their means are over the atoms other than hydrogen. The mean bond length averages each kind of bond's median, and leaves out bonds to hydrogen. The formation energy is from the elements' crystals and molecules, whose runs had their own cutoff and k-meshes, with no correction. The electrons' responses are plain r²SCAN's. The spectrum is of independent electrons on a finer mesh, with the empty bands raised by HSE06's shift. The index is at 633 nm, from ε∞ in a finite field, with that spectrum's dispersion. A defect's absorption can pull a cell's index below √ε∞.", "check_against_measurements": {"summary": "Against measurements on deposited films, at their measured densities, this method's mean error, and its root-mean-square error in a change, were: Young's modulus 15% high and 31% (9 cases, and 4 with no value); index 31% high and 76% (10 cases, and 7 with no value); dielectric constant κ 4% low and 23% (13 cases, and 1 with no value). Over amorphous materials of all sorts, they were 1% high and 2% for 50 bond lengths, and 1% high and 13% for 53 coordination numbers. The index did no better than predicting no change. No formation energy or thermal conductivity was compared.", "properties": {"Young's modulus": {"bar": "missed, with an error in a change of 31%, against a bar of 22% and 143% for predicting no change", "least_change_taken_as_resolved": "37%"}, "dielectric constant κ": {"bar": "missed, with an error in a change of 23%, against a bar of 15% and 40% for predicting no change", "least_change_taken_as_resolved": "27%"}, "mean bond length": {"bar": "missed, with an error in a change of 2.7% among films, against a bar of 2% and 22% for predicting no change", "least_change_taken_as_resolved": "4%"}, "mean coordination number": {"bar": "missed, with an error in a change of 13% (15% among films), against a bar of 10% and 69% for predicting no change", "least_change_taken_as_resolved": "17%"}}, "failed": {"refractive index": "an error in a change of 76%, against a bar of 3.5% and 18% for predicting no change"}}, "density_g_per_cm3": {"mean": 2.463, "standard_error": 0.0, "cells": 6}, "youngs_modulus_gpa": {"mean": 285.657, "standard_error": 4.906, "cells": 6}, "mean_coordination": {"mean": 5.478, "standard_error": 0.042, "cells": 6}, "mean_bond_length_angstrom": {"mean": 1.822, "standard_error": 0.002, "cells": 6}, "formation_energy_ev_per_atom": {"mean": 0.239, "standard_error": 0.013, "cells": 6}, "pressure_gpa": {"mean": 4.753, "standard_error": 0.636, "cells": 6}, "reuss_lower_bound_on_youngs_modulus_gpa": 276.805, "neighbours": {"B": {"B": {"number": 4.596, "median_distance_angstrom": 1.775}, "C": {"number": 0.357, "median_distance_angstrom": 1.604}, "H": {"number": 0.109, "median_distance_angstrom": 1.211}, "Si": {"number": 0.667, "median_distance_angstrom": 2.063}}, "C": {"B": {"number": 3.154, "median_distance_angstrom": 1.604}, "C": {"number": 0.192, "median_distance_angstrom": 1.527}, "H": {"number": 0.231, "median_distance_angstrom": 1.103}, "Si": {"number": 0.558, "median_distance_angstrom": 1.862}}, "H": {"B": {"number": 0.862, "median_distance_angstrom": 1.211}, "C": {"number": 0.207, "median_distance_angstrom": 1.103}, "Si": {"number": 0.172, "median_distance_angstrom": 1.685}}, "Si": {"B": {"number": 3.936, "median_distance_angstrom": 2.063}, "C": {"number": 0.372, "median_distance_angstrom": 1.862}, "H": {"number": 0.128, "median_distance_angstrom": 1.685}, "Si": {"number": 0.462, "median_distance_angstrom": 2.427}}}, "notes_on_the_results": {"remarks": ["Cell 1 gave no response to a field. Its ε∞ was very uneven or far too large, as a level in the gap can make it, and is left out.", "Cell 2 gave no response to a field. Its ε∞ was very uneven or far too large, as a level in the gap can make it, and is left out.", "Cell 3 gave no response to a field. The electrons didn't reach self-consistency.", "Cell 4 gave no response to a field. The electrons didn't reach self-consistency.", "HSE06's highest filled and lowest empty levels at Γ, which may be a defect's, lie 0.41, 0.65, 0.70, 0.38 eV apart in the cells. It puts the six levels on each side of the gap 0.50 eV further apart, on average, than r²SCAN does."]}, "run_times": ["melt and quenches on learned NEPs in LAMMPS, and an anneal on PET-MAD-S 1.6, 6 runs (106 to 110 atoms): 5,676 to 5,996 s each on 4 vCPUs (AMD EPYC).", "r²SCAN+rVV10 relaxation in VASP, 6 runs (106 to 110 atoms): 427 to 2,047 s each on 16 vCPUs (AMD EPYC, Intel Xeon).", "r²SCAN response to a field in VASP, 2 runs (107 to 110 atoms): 942 to 988 s each on 16 vCPUs (AMD EPYC, Intel Xeon).", "r²SCAN+rVV10 force constants in VASP, 2 runs (107 to 110 atoms): 498 to 1,041 s each on 16 vCPUs (AMD EPYC, Intel Xeon).", "r²SCAN+rVV10 elastic constants in VASP, 6 runs (106 to 110 atoms): 527 to 1,629 s each on 16 vCPUs (AMD EPYC, Intel Xeon).", "HSE06 levels in VASP, 4 runs (107 to 110 atoms): 55 to 61 s each on 16 vCPUs (AMD EPYC, Intel Xeon).", "r²SCAN optical spectrum in VASP, 4 runs (107 to 110 atoms): 173 to 291 s each on 16 vCPUs (AMD EPYC).", "r²SCAN response to a field in VASP, with no result, 2 runs: 1,541 to 3,025 s each on 16 vCPUs (AMD EPYC, Intel Xeon)."]}